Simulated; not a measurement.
{"formula": "La2Si3O9", "space_group": "C2/m", "property": "Bader charges", "method": {"name": "r²SCAN, with Bader's analysis of the density", "program": "our DFT code", "known_error": "In our tests on over 100 crystals, our DFT code's and VASP's mean charges of an element differed by 0.01 e in the median, and by about 0.3 e at most, in perchlorates, where our DFT code's match a calculation with all the electrons."}, "notes": ["Sites are numbered by element in the order of the structure's list, and are given only where an element's atoms differ by 0.05 e or more.", "A Bader charge is not an oxidation state: in a salt it's usually smaller, and in an alloy it also counts how the atoms share the space.", "Our own script averages the atoms' charges, and gives any maximum of the density on a bond between two like atoms of a non-metal or metalloid to those atoms.", "The remaining notes are on the crystal's structure and ground state.", "The gap in r²SCAN is typically 20 to 30% too narrow, by our tests."], "caution": "The crystal's structure or ground state is in some doubt; see the notes after the results.", "values": {"mean_charges_e": {"La": 2.24, "Si": 3.31, "O": -1.6}, "charges_of_unlike_sites_e": {"O1": -1.6, "O2": -1.62, "O3": -1.58, "O4": -1.6, "O5": -1.68, "O6": -1.66, "O7": -1.52}, "mean_basin_volumes_Å3": {"La": 17.4, "Si": 2.7, "O": 12.7}}, "structure": {"cell": {"a": 16.621, "b": 5.489, "c": 7.393, "beta": 111.34}, "sites": [["La", "4i", 0.1135, 0, 0.7141], ["La", "4i", 0.2102, 0, 0.3296], ["Si", "4g", 0, 0.2367, 0], ["Si", "4i", 0.3314, 0, 0.9566], ["Si", "4i", 0.4316, 0, 0.5732], ["O", "4h", 0, 0.2976, 0.5], ["O", "4i", 0.0222, 0, 0.1703], ["O", "4i", 0.2635, 0, 0.7375], ["O", "4i", 0.2877, 0, 0.1155], ["O", "4i", 0.4761, 0, 0.8238], ["O", "8j", 0.1083, 0.2541, 0.0134], ["O", "8j", 0.1436, 0.2792, 0.4876]], "relaxed_in": "r²SCAN", "starting_structure": "a calculated one from the Materials Project"}, "ground_state": {"method": "r²SCAN", "program": "our DFT code", "energy_above_hull_meV_per_atom": 72, "magnetic_order": "none"}, "notes_on_the_results": {"notes": ["The remaining notes are on the crystal's structure and ground state.", "The crystal's relaxation began in space group P-1 with 28 atoms in the primitive cell, and ended within 0.03 Å of the higher symmetry of space group C2/m.", "Another structure of this formula, one from the Materials Project in space group P6_3/m, lies 29 meV per atom below the crystal."]}, "run_times": {"this_property": ["Our DFT code, r²SCAN single point with Bader charges (28 atoms, 128 k-points): 32 s on 16 vCPUs (AMD EPYC)."]}}